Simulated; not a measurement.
{"formula": "NiPt8Au2", "space_group": "C2/m", "property": "orbital make-up of the electronic states", "method": {"name": "r²SCAN, with Löwdin's projections of the states", "program": "our DFT code", "known_error": "In our tests on 61 crystals, our DFT code and VASP agreed within 0.05 eV on a centre and 1 point on a share nine times in ten, but another choice of orbitals often changes a share by 10 to 60% of itself, and typically moves a centre by 0.1 eV, or by 0.3 for an early metal's d and 0.7 for a metal's p."}, "notes": ["Our DFT code projects the states on free atoms' orbitals, made orthogonal by Löwdin's method, and our own script averages over energy, so counts and shares are approximate.", "A shell's centre is the mean energy of the middle 80% of its filled states, over all its element's atoms, and its marks are the means around their 10% and 90% points. Its count includes its share of the bonds, so a formally empty shell has one too.", "Energies are from the Fermi level, and states are counted down to −12 eV. A shell may have gaps between its marks, so its centre is a mean and needn't be a level. Weight in a distant band can pull a mark far out, and the centre too.", "Densities of states are of both spins, and are converged to about 5%, except beside narrow peaks and in dips. Those at the Fermi level are averaged over about 0.1 eV, so beside a steep edge they take in its tail.", "The rest of the states lies in shells that aren't named, such as most elements' outer s, or in no orbital, as between the atoms. Most metals' empty p shells aren't projected on, so their neighbours' counts and shares take in part of that weight.", "These states are calculated without spin–orbit coupling, which would split Au 5d and Pt 5d.", "The remaining notes are on the crystal's structure and ground state.", "r²SCAN can give a metal moments that are too large, or that the real one lacks, and can choose the wrong order."], "values": {"filled_shells": {"Ni 3d": {"electrons_per_atom": 8.6, "centre_eV": -2.52, "lower_mark_eV": -4.7, "upper_mark_eV": -0.8}, "Pt 5d": {"electrons_per_atom": 9.0, "centre_eV": -3.24, "lower_mark_eV": -6.0, "upper_mark_eV": -0.7}, "Au 5d": {"electrons_per_atom": 9.7, "centre_eV": -4.42, "lower_mark_eV": -6.5, "upper_mark_eV": -1.6}}, "states_at_the_fermi_level_per_eV_per_atom": 0.94, "mean_states_per_eV_per_atom_in_ranges_from_the_fermi_level": {"−1.5 to 0 eV": 1.31, "−0.3 to 0 eV": 0.99, "0 to 0.3 eV": 0.87, "0 to 1.5 eV": 0.51}, "shares_at_the_fermi_level_percent": {"Pt 5d": 81, "Ni 3d": 6, "Au 5d": 5, "the rest": 7}, "states_at_the_fermi_level_per_eV_per_atom_of_its_element": {"Ni 3d": 0.65, "Pt 5d": 1.05, "Au 5d": 0.26}}, "structure": {"cell": {"a": 14.354, "b": 3.905, "c": 6.262, "beta": 105.35}, "sites": [["Ni", "2a", 0, 0, 0], ["Pt", "4i", 0.0858, 0, 0.4332], ["Pt", "4i", 0.1787, 0, 0.9114], ["Pt", "4i", 0.3722, 0, 0.8334], ["Pt", "4i", 0.4543, 0, 0.2752], ["Au", "4i", 0.2743, 0, 0.3644]], "relaxed_in": "r²SCAN", "starting_structure": "a calculated one from the Alexandria database"}, "ground_state": {"method": "r²SCAN", "program": "our DFT code", "energy_above_hull_meV_per_atom": 40, "magnetic_order": "ferromagnetic"}, "notes_on_the_results": {"notes": ["Within 1.5 eV of the Fermi level the density of states, per eV and atom and averaged over about 0.1 eV, is highest (1.48) at −1.10 eV. Within 1.5 eV of the Fermi level it is lowest (0.29) at +1.05 eV."]}, "run_times": {"this_property": ["Our DFT code, r²SCAN single point with density of states (11 atoms, 600 k-points, 3,564-point k-mesh for the density of states, spin-polarised): 6.4 min on 16 vCPUs (AMD EPYC)."]}}